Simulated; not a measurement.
{"formula": "MgV3O8", "space_group": "C2/c", "property": "relaxed structure and formation energy", "method": {"name": "r²SCAN+U (U = 1 eV on V)", "program": "dft", "known_error": "On oxides and halides with a U in our tests, it missed measured formation enthalpies by 0.03 eV per atom and volumes by 1% on average. Its competing phases and elements may have used any of our builds. Put on one zero, their energies agreed within 0.13 meV per atom in nine of ten, but about one magnetic run in fifty ended in another state."}, "notes": ["A learned potential took the relaxation's first steps, and DFT finished it. No distortion of lower symmetry was looked for, except any that an order of spins or orbitals brings, so the crystal may be unstable against one.", "The hull is built from a list of measured and predicted phases of these elements, in the same method. Most of those were relaxed by a learned potential and then loosely by DFT, which in a few left the potential's cell as it was.", "The energies of the metals with a U, and of O₂, F₂ and Cl₂, each have a shift that is fitted to measured formation enthalpies.", "A label such as V1 counts that element's sites, in the structure's order.", "The formation energy is relative to hcp Mg, V's fitted energy and O₂'s fitted energy.", "The relaxed crystal is itself among the listed phases, one from the Materials Project.", "In our tests on six oxides and oxyhalides of Ti or V with one d electron, the gap in r²SCAN with a U was 0.1 to 0.7 eV too narrow in three, but about 0.8 too wide in the three whose measured gaps are only 0.1 to 0.2 eV.", "r²SCAN+U can choose the wrong magnetic order, or give one to a crystal that really has none.", "A U can give moments to a compound with one d electron that really has none, as it does the metal SrVO₃, and VO₂, whose ions really pair."], "caution": "Some of these results are doubtful; see the notes after them.", "values": {"formation_energy_eV_per_atom": -2.524, "energy_above_hull_meV_per_atom": 4, "band_gap_eV": 1.62, "gap_is_direct": true, "least_direct_gap_eV": 1.62, "density_g_per_cm3": 3.41, "volume_Å3_per_atom": 12.4, "magnetic_order": "antiferromagnetic", "kind_of_order_is_decided_in_this_method": false, "net_moment_μB_per_formula_unit": 0.0, "dimensions_of_bonding": 3, "is_polar": false, "nearest_neighbours_Å": {"V–O": 1.62, "Mg–O": 1.98}, "neighbours": {"Mg": "6 O at 1.98 to 2.25 Å [MgO₆ octahedron, uneven bonds, angles 75 to 110°]", "V1 and V2": "4 O at 1.63 to 1.79 Å [VO₄ tetrahedron, uneven bonds, angles 104 to 115°]", "V3": "6 O (1 at 1.62, 4 at 1.95 to 2.02 and 1 at 2.31 Å) [VO₆ octahedron, uneven bonds, angles 75 to 108°]", "O1": "2 V at 1.71 and 1.79 Å (161° apart)", "O2": "2 V at 1.67 and 1.95 Å (146° apart)", "O3 and O8": "1 V at 1.62 to 1.63 Å and 1 Mg at 1.98 to 2.16 Å", "O4, O5 and O6": "2 V (1 at 1.72 to 1.76 and 1 at 2.01 to 2.02 Å) and 1 Mg at 2.05 to 2.25 Å", "O7": "2 V at 1.67 and 2.31 Å and 1 Mg at 2.04 Å"}, "shortest_distances_of_other_pairs_Å": {"Mg–V": 3.12, "V–V": 3.41}, "lowest_mixture_of_other_formulas": [{"formula": "MgV2O6", "space_group": "C2/c", "share_of_atoms": 0.75, "formation_energy_eV_per_atom": -2.549, "structure_is_by_analogy": true}, {"formula": "VO2", "space_group": "P2_1/c", "share_of_atoms": 0.25, "formation_energy_eV_per_atom": -2.465, "structure_is_from": "our own calculations"}], "energy_above_that_mixture_meV_per_atom": 4}, "measured": ["Measured on MgV3O8 (orthorhombic): density 3.39 g/cm³ (observed).", "Measured on MgV3O8 (orthorhombic): density 3.42 g/cm³ (from X-ray cell)."], "structure": {"cell": {"a": 10.349, "b": 8.544, "c": 13.737, "beta": 101.5}, "sites": [["Mg", "8f", 0.216, 0.0647, 0.3516], ["V", "8f", 0.0161, 0.2569, 0.8882], ["V", "8f", 0.079, 0.2504, 0.1452], ["V", "8f", 0.2206, 0.4287, 0.3681], ["O", "8f", 0.0737, 0.2668, 0.0202], ["O", "8f", 0.079, 0.417, 0.8451], ["O", "8f", 0.0795, 0.0977, 0.8521], ["O", "8f", 0.0874, 0.2526, 0.344], ["O", "8f", 0.1559, 0.2504, 0.6422], ["O", "8f", 0.1627, 0.0813, 0.1846], ["O", "8f", 0.1646, 0.4055, 0.1973], ["O", "8f", 0.2478, 0.0571, 0.5117]], "relaxed_in": "r²SCAN+U (U = 1 eV on V)", "before_relaxation": {"source": "a calculated one from the Alexandria database", "space_group": "C2/c", "cell": {"a": 10.564, "b": 8.701, "c": 13.883, "beta": 101.36}, "sites": [["Mg", "8f", 0.2169, 0.0657, 0.3557], ["V", "8f", 0.0153, 0.2554, 0.89], ["V", "8f", 0.079, 0.2522, 0.1493], ["V", "8f", 0.2198, 0.4299, 0.3652], ["O", "8f", 0.07, 0.2685, 0.023], ["O", "8f", 0.079, 0.4148, 0.8463], ["O", "8f", 0.0797, 0.0945, 0.8559], ["O", "8f", 0.088, 0.2531, 0.3402], ["O", "8f", 0.1561, 0.2494, 0.6415], ["O", "8f", 0.163, 0.0828, 0.1854], ["O", "8f", 0.1674, 0.4089, 0.1986], ["O", "8f", 0.2498, 0.058, 0.5122]]}}, "notes_on_the_results": {"notes": ["The lowest orders that were compared lie within 1 meV per magnetic atom of each other, so in this method the crystal would order only below about 10 K, if at all, unless other pairs of spins couple more strongly.", "Through its 6 O, Mg shares edges with 2 V, and corners with 6 V. Through its 4 O, V1 shares corners with 2 Mg and 3 V (V–O–V 130 to 161°). Through its 4 O, V2 shares corners with 3 Mg and 4 V (V–O–V 120 to 161°). Through its 6 O, V3 shares edges with 2 Mg, and corners with 1 Mg and 5 V (V–O–V 120 to 146°).", "The MgV₂O₆ in the mixture lies 12 meV per atom below a measured form, which is in space group C2/m (COD 1522587).", "Another structure of this formula, one from the Materials Project in space group P2_1/c, lies 1 meV per atom below the crystal, which counts as a tie, and has nearly the same volume.", "The magnetic order is undecided, since the lowest states are too close to rank with confidence.", "The gap depends on the order: in r²SCAN+U and on the same k-points, another state, with a net moment of 1.0 μB per formula unit, has a gap that is 0.06 eV narrower.", "Occupations of the d shells' natural orbitals, out of 1 for each spin, with U = 1 eV on V: V1, majority 0.37, 0.35, 0.32, 0.30, 0.29 and minority 0.36, 0.35, 0.32, 0.29, 0.28; V2, majority 0.37, 0.35, 0.33, 0.30, 0.28 and minority 0.35, 0.34, 0.33, 0.28, 0.27; V3, majority 0.96, 0.36, 0.29, 0.28, 0.24 and minority 0.31, 0.23 × 2, 0.22, 0.08.", "The electrons with a U may settle in several states, and this is the lowest that a search found in this cell.", "The band gap is direct, at Γ."]}, "run_times": {"relaxation_and_ground_state": ["The learned potential PET-OMat, first guess at the structure, which DFT may not use (48 atoms): 15 s on 4 vCPUs (Intel Xeon).", "r²SCAN+U single point, 20 runs: from 6 s (48 atoms, 18 k-points, light settings) to 1.7 min (48 atoms, 72 k-points, spin-polarised) on 16 vCPUs (AMD EPYC), summing to 10 min.", "r²SCAN+U search for the lowest filling of the orbitals, 2 runs (48 atoms, 9 k-points, spin-polarised, light settings): 23 to 43 s each on 16 vCPUs (AMD EPYC).", "r²SCAN+U relaxation (48 atoms, 16 k-points, spin-polarised, 7 steps): 28 s on 16 vCPUs (AMD EPYC).", "r²SCAN+U single point with band energies, 2 runs (48 atoms, 72 k-points, spin-polarised): 58 s (bands at 12 k-points) and 1.8 min (bands at 50 k-points) on 16 vCPUs (AMD EPYC).", "Together these used 3.9 vCPU-hours."]}}